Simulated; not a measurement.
{"formula": "Ti2Fe12P7", "space_group": "P-6", "property": "magnetic moments under pressure", "method": {"name": "r²SCAN, from cells of slightly less and more volume with the shape and atoms relaxed, at 0 K", "program": "dft", "known_error": "In our tests of r²SCAN on three strongly magnetic metals, the net moment's fall with pressure was within 12% of the measured one in two of them, but three times too small in YFe₂, and in 29 crystals whose d ln m/d ln V was 1 or more, another meta-GGA found no magnetic order in half, and typically differed by a factor of two in the rest."}, "notes": ["The remaining notes are on the crystal's structure and ground state.", "r²SCAN puts the magnetic metals Cr, Fe and Co too low in energy beside many of their compounds, so one that has been made can seem unstable, most of all where that element is among its competing phases.", "r²SCAN can give a metal moments that are too large, or that the real one lacks, and can choose the wrong order."], "caution": "The crystal's structure or ground state is in some doubt; see the notes after the results.", "structure": {"cell": {"a": 8.804, "c": 3.567}, "sites": [["Ti", "1a", 0, 0, 0], ["Ti", "1d", "1/3", "2/3", 0.5], ["Fe", "3j", 0.0962, 0.3938, 0], ["Fe", "3j", 0.3834, 0.2115, 0], ["Fe", "3k", 0.0531, 0.7697, 0.5], ["Fe", "3k", 0.5428, 0.115, 0.5], ["P", "1e", "2/3", "1/3", 0], ["P", "3j", 0.0882, 0.6339, 0], ["P", "3k", 0.2528, 0.0426, 0.5]], "relaxed_in": "r²SCAN", "starting_structure": "a guess, made by putting other elements into another crystal's structure, and relaxing or resizing it with learned potentials"}, "values": {"log_moment_slope_with_log_volume": 3.51, "hydrostatic_bulk_modulus_GPa": 178}, "ground_state": {"method": "r²SCAN", "program": "dft", "energy_above_hull_meV_per_atom": 41, "magnetic_order": "antiferromagnetic", "kind_of_order_is_decided_in_this_method": false}, "notes_on_the_results": {"notes": ["With 2% less and more volume (steps of 0.02 in ln V), and the shape and atoms relaxed, in the same magnetic order, the pressure changes by +3.78 and −3.35 GPa, which is a bulk modulus of 178 GPa. Each 1% of volume changes a by 0.31% and c by 0.39%.", "The integral of the spin density's size, which is 0.86 μB per atom, changes by −6.74% when squeezed and by +7.28% when stretched, so d ln m/d ln V is 3.51.", "The remaining notes are on the crystal's structure and ground state.", "The magnetic order is undecided, since the lowest states are too close to rank with confidence.", "In its magnetic order, a distortion strains the crystal by up to 0.8% and shifts atoms by up to 0.07 Å, which is averaged out in the structure that is given."]}, "run_times": {"this_property": ["r²SCAN relaxation in a fixed cell, 7 runs (42 atoms, 192 k-points, spin-polarised): from 8.2 min (3 steps) to 16 min (6 steps) on 16 vCPUs (Intel Xeon), summing to 81 min."]}}